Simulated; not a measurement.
{"formula": "SrYAuSe3", "space_group": "C2/m", "property": "electric field gradients and quadrupole couplings", "method": {"name": "r²SCAN+rVV10", "program": "dft", "known_error": "These runs use's own PAW data, which differ from the ground state's."}, "notes": ["The gradients are for atoms at rest. Vzz is the tensor's principal value of largest size. A coupling is the size of eQVzz/h, for the isotope's tabulated quadrupole moment Q (Stone, IAEA, INDC(NDS)-0833, 2021). A site's number counts its element's sites in the structure's order.", "Spin–orbit coupling is left out, which can move the gradients at and beside Au. In our tests it moved some heavy elements' by next to nothing, and Bi's in Bi₂Se₃ by over half."], "caution": "Some of these results are doubtful; see the notes after them.", "structure": {"cell": {"a": 18.302, "b": 4.072, "c": 8.402, "beta": 101.43}, "sites": [["Sr", "4i", 0.1272, 0, 0.5777], ["Y", "4i", 0.1639, 0, 0.0924], ["Au", "4i", 0.4541, 0, 0.7843], ["Se", "2a", 0, 0, 0], ["Se", "2d", 0, 0.5, 0.5], ["Se", "4i", 0.3133, 0, 0.66], ["Se", "4i", 0.3256, 0, 0.1387]], "relaxed_in": "r²SCAN+rVV10", "starting_structure": "a calculated one from the Open Quantum Materials Database"}, "values": {"sites": {"Sr": {"Vzz_1e21_V_per_m2": -2.52, "asymmetry": 0.94, "isotope": "87Sr", "quadrupole_coupling_size_MHz": 18.5, "highest_NQR_line_MHz": 2.86}, "Y": {"Vzz_1e21_V_per_m2": 1.94, "asymmetry": 0.38}, "Au": {"Vzz_1e21_V_per_m2": 12.2, "asymmetry": 0.21, "Vzz_axis": "along b", "isotope": "197Au", "quadrupole_coupling_size_MHz": 161, "highest_NQR_line_MHz": 81.0}, "Se1": {"Vzz_1e21_V_per_m2": -24.4, "asymmetry": 0.01}, "Se2": {"Vzz_1e21_V_per_m2": 29.6, "asymmetry": 0.05}, "Se3": {"Vzz_1e21_V_per_m2": 21.0, "asymmetry": 0.11}, "Se4": {"Vzz_1e21_V_per_m2": -1.65, "asymmetry": 0.07}}}, "ground_state": {"method": "r²SCAN+rVV10", "program": "dft", "energy_above_hull_meV_per_atom": 85, "magnetic_order": "none"}, "notes_on_the_results": {"notes": ["By Löwdin's projections in the DFT code, Au's d orbitals hold 9.75 electrons, and dxy + dx²−y² − (dxz + dyz)/2 − dz² is −0.01, with z along the axis of Vzz. These counts move charge from anions to cations, so they compare only between sites with like neighbours, and to about 0.03 electron. A positive imbalance makes Vzz more positive, but uneven p orbitals, which aren't counted, often outweigh it.", "The gradient at Au is less sure than the known error says. Those of linear gold(I) were 11 to 38% too small, and those of square-planar gold(III) up to 1.9 mm/s off, most of all where the measured one is near zero.", "Where the asymmetry is near 1, Vzz's sign and axis say little.", "The remaining notes are on the crystal's structure and ground state.", "In r²SCAN+rVV10, a gap as narrow as this crystal's is often half the real one, or less."]}, "run_times": {"this_property": ["r²SCAN+rVV10 single point with electric field gradients (12 atoms, 648 k-points): 50 s on 16 vCPUs (Intel Xeon).", "r²SCAN+rVV10 single point with electric field gradients on a coarser k-mesh as a check (12 atoms, 288 k-points): 73 s on 4 vCPUs (Intel Xeon).", "r²SCAN+rVV10 single point (12 atoms, 288 k-points): 24 s on 16 vCPUs (Intel Xeon).", "Together these used 25 vCPU-minutes."]}}